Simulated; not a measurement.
{"molecule": "Ti(SMe)4", "what": "The cross section and rate for the ionisation of tetrakis(methanethiolato)titanium by electrons, with its polarisability, in the gas", "formula": "C4H12S4Ti", "ligands": {"SMe": "methanethiolato"}, "about": "Each species is calculated as one molecule in vacuum, in its lowest form found. Molecules are chosen to fill series, and some have never been made.", "series": ["The ions of M(SMe)4, in the gas", "The ions of TiX4, in the gas", "The ions of TiCl₄₋ₙ(SMe)ₙ, in the gas", "The ions of Ti(NMe2)₄₋ₙ(SMe)ₙ, in the gas", "The ions of Ti(OMe)₄₋ₙ(SMe)ₙ, in the gas"], "method": {"structure": "The lowest form found of the neutral, a singlet, from starts that the learned potential OrbMol-v2 proposed. It was relaxed in ωB97X-D3(BJ), in PySCF.", "cross_section": "The binary-encounter-Bethe (BEB) model of Kim and Rudd (Phys. Rev. A 50, 3954), a formula with no fitted constant, on the binding and kinetic energies of Hartree–Fock orbitals from PySCF 2.15.1. Those are in def2-TZVP. The level with the largest share (79%) of the orbital that ωB97X-D3(BJ)'s ion lacks is moved to ωB97M-V's vertical ionisation energy, as is any that lies above that, and the others keep Hartree–Fock's energies, which are often too deep. The rates depend strongly on those levels, so they're rougher than the peak. It's the total over all the ions that a collision gives, but leaves out excitation followed by autoionisation. Orbitals of like energies are listed together. Atoms beyond Ne have that basis uncontracted, and SBKJC core potentials, after Huo and Kim (Chem. Phys. Lett. 319, 576). Ionisation from those cores is left out.", "on_G₀W₀'s_levels": "The same sum, on ωB97X-D3(BJ)'s orbitals in that basis, with their binding energies from PySCF's G₀W₀ (density-fitted, by analytic continuation), and with no level moved. Each estimates a band of the photoelectron spectrum, without spin–orbit coupling, though beyond about 20 eV a real band often breaks up into satellites. Levels that DFT puts deeper than 40 eV only keep DFT's energies, and are marked so. A level's make-up is Löwdin's, in the free atoms' orbitals.", "dipole_and_polarisability": "ωB97M-V without its VV10 term, in PySCF, with all electrons in x2c-TZVPPall and diffuse functions. The polarisability is the electronic part alone, from the dipole in small static fields."}, "checks_against_measurements": ["On 1 measured peak cross section of a transition metal's compound, BEB on Hartree–Fock's levels is off by 0.30 Å² (2.0%), but that is too few to judge. BEB on G₀W₀'s levels is off by 9.7%.", "The rates, and the cross sections away from the peak, aren't checked.", "On 23 measured first photoelectron bands of transition metals' compounds (mostly closed shells), G₀W₀ is off by a mean of 0.25 eV (2.6%) and at most 0.7 eV, which passes the limit of 5% that was set beforehand. Their deeper levels aren't checked.", "On 16 measured polarisabilities (of hydrides, halides, three metallocenes and OsO4), ωB97M-V is off by a mean of 0.31 Å³ (3.6%), which passes the limit of 6% that was set beforehand, as do its trends. It had no case like this one, so this counts as unchecked."], "vertical_ionisation_energy_eV": {"ωB97M-V": 8.72, "PBE0-D3(BJ)": 8.39, "r²SCAN-D4": 8.17, "B2GP-PLYP-D3(BJ)": 8.6}, "Hartree–Fock_orbitals_[binding_eV,kinetic_eV,electrons]": [[9.5, 21.0, 2, "moved to the ionisation energy"], [9.7, 21.1, 2], [10.0, 23.3, 2], [10.3, 21.9, 2], [11.0, 29.1, 4], [11.4, 28.3, 4], [13.6, 26.2, 8], [16.0, 25.4, 8], [16.4, 24.5, 6], [16.8, 23.9, 2], [23.0, 23.3, 8], [28.0, 24.6, 8], [52.9, 66.3, 6], [83.3, 37.6, 2], [306.6, 436.0, 8]], "BEB_cross_section_Å²": {"10 eV": 0.36, "12 eV": 2.13, "15 eV": 5.76, "20 eV": 12.4, "30 eV": 21.4, "50 eV": 28.2, "70 eV": 29.2, "100 eV": 27.8, "200 eV": 21.4, "500 eV": 12.3, "1000 eV": 7.37}, "its_peak": {"eV": 68, "Å²": 29.2}, "BEB_rate_coefficient_for_Maxwellian_electrons_m³_per_s": {"kT = 2 eV": {"value": 1.1e-15, "with_the_methods'_highest_and_lowest_ionisation_energies": [1.1e-15, 1.2e-15]}, "kT = 3 eV": {"value": 7.8e-15, "with_the_methods'_highest_and_lowest_ionisation_energies": [7.8e-15, 8.4e-15]}, "kT = 5 eV": {"value": 4.6e-14, "with_the_methods'_highest_and_lowest_ionisation_energies": [4.6e-14, 4.8e-14]}, "kT = 10 eV": {"value": 2.2e-13, "with_the_methods'_highest_and_lowest_ionisation_energies": [2.2e-13, 2.3e-13]}}, "on_G₀W₀'s_levels": {"G₀W₀_levels_[binding_eV,kinetic_eV,electrons,make-up]": [[8.9, 21.9, 4, "88% S 3p"], [9.4, 25.6, 4, "76% S 3p"], [10.0, 30.6, 4, "72% S 3p"], [10.2, 30.7, 2, "68% S 3p"], [10.3, 34.4, 2, "66% S 3p, 22% Ti 3d"], [12.5, 27.0, 6, "46% S 3p, 33% C 2p"], [12.8, 26.5, 2, "45% S 3p, 32% C 2p"], [14.8, 25.8, 8, "57% C 2p, 32% H 1s"], [15.1, 24.6, 8, "55% C 2p, 30% H 1s"], [19.8, 24.4, 8, "42% S 3s"], [24.0, 24.6, 8, "36% C 2s, 32% S 3s"], [45.0, 65.1, 6, "98% Ti 3p", "DFT's"], [70.3, 37.0, 2, "97% Ti 3s", "DFT's"], [280.5, 435.6, 8, "99% C 1s", "DFT's"]], "BEB_cross_section_Å²": {"10 eV": 0.686, "12 eV": 3.28, "15 eV": 7.65, "20 eV": 15.5, "30 eV": 25.7, "50 eV": 32.8, "70 eV": 33.5, "100 eV": 31.7, "200 eV": 24.1, "500 eV": 13.7, "1000 eV": 8.21}, "its_peak": {"eV": 64, "Å²": 33.6}, "BEB_rate_coefficient_for_Maxwellian_electrons_m³_per_s": {"kT = 2 eV": 1.5e-15, "kT = 3 eV": 1.1e-14, "kT = 5 eV": 5.9e-14, "kT = 10 eV": 2.7e-13}, "agreement": "Its first level, at 8.87 eV, is 2% above ωB97M-V's vertical ionisation energy. Its peak is 15% above that on Hartree–Fock's levels, and its rate at kT = 3 eV is 36% above theirs."}, "in_ωB97M-V": {"dipole_moment_D": 0.82, "mean_polarisability_Å³": 26.8}, "atoms_in_ωB97X-D3(BJ)_Å": "Ti 0.000 0.000 0.000; C 2.503 1.595 0.914; S 0.785 1.473 1.505; H 3.136 1.853 1.775; H 2.581 2.380 0.151; H 2.853 0.645 0.491; C -2.294 -1.295 1.775; S -2.235 -0.187 0.333; H -3.295 -1.211 2.220; H -2.118 -2.333 1.464; H -1.545 -1.009 2.523; C -0.627 1.839 -1.984; S 0.649 0.546 -2.080; H -1.423 1.639 -2.712; H -0.169 2.819 -2.175; H -1.105 1.907 -0.985; C 0.270 -2.878 -0.833; S 1.035 -1.923 0.517; H -0.056 -3.847 -0.431; H -0.608 -2.366 -1.255; H 1.002 -3.040 -1.634", "run_times": ["ωB97X-D3(BJ) relaxations of a neutral species, with its vibrations, and its single points in four functionals and with spin–orbit coupling, and its ions at that structure, its Hartree–Fock orbitals and its dipole in small fields, in PySCF (21 atoms): 2,100 s on 8 vCPUs (AMD EPYC).", "ωB97X-D3(BJ) single points of a neutral and its cation, with the neutral's Hartree–Fock orbitals and G0W0 levels, in PySCF (21 atoms): 606 s on 8 vCPUs (AMD EPYC)."]}